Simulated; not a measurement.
{"formula": "SrNi2Si2N", "space_group": "I4/mmm", "property": "optical response and colour of a metal", "method": {"name": "r²SCAN", "program": "dft", "known_error": "In our tests on 21 metals, its reflectance near 633 nm missed the measured one by 4 percentage points in the median, but by 19 to 28 in copper, TiN and AuAl₂, and in an earlier test by 38 in VN."}, "notes": ["The spectrum is that of independent particles, without local fields or spin–orbit coupling. The free electrons' damping isn't calculated, but taken as 0.1 eV. The transitions between bands are smeared by 0.1 eV, and their lifetimes, which would smooth peaks and dips, are left out.", "A reflectance is a flat surface's at normal incidence, and the colour is that of its mirror reflection in daylight. They and ε are means over polarisations. The film is free-standing and has that mean ε, and the sunlight is AM1.5G. The sphere is far smaller than the wavelength, and a value for a range is a mean over photon energy. The dip is the lowest clear local minimum from 390 to 750 nm, and its place is only rough.", "The lowest plasmon is taken as the first energy at which ε₁ rises through zero with an ε₂ under 2, or under 5 if that zero is sharp. The strongest peak of energy loss can lie far higher. Over 8 eV ε₁ often grazes zero, so the plasmon can be many eV wide, and another zero could have counted. Its energy hasn't been tested against measurement."], "structure": {"cell": {"a": 3.83, "c": 11.819}, "sites": [["Sr", "2a", 0, 0, 0], ["Ni", "4d", 0, 0.5, 0.25], ["Si", "4e", 0, 0, 0.3538], ["N", "2b", 0, 0, 0.5]], "relaxed_in": "r²SCAN", "starting_structure": "a calculated one, made by putting other elements into a structure from the Materials Project or the Crystallography Open Database and relaxing it with the learned potential PET-OMat"}, "values": {"unscreened_plasma_energy_of_free_electrons_eV": 3.91, "least_unscreened_plasma_energy_over_polarisations_eV": 2.64, "polarisation_of_plasmon_and_onset": "across c", "lowest_plasmon_eV": 16.33, "interband_onset_eV": null, "reflectance_percent": {"450 nm": 30, "550 nm": 35, "633 nm": 38, "650 nm": 41}, "permittivity_at_633_nm": {"ε1": -0.8, "ε2": 6.3}, "dip_in_reflectance": {"wavelength_nm": 440, "reflectance_percent": 29}, "interband_ε2": {"0.5 eV": 35, "0.75 eV": 34, "1 eV": 38, "1.25 eV": 16, "1.5 eV": 8.3, "2 eV": 6.2, "3 eV": 7.1, "5 eV": 6.4}, "plasmonic_quality_−ε1/ε2_at_633_nm": 0.13, "colour_CIELAB": {"L*": 66, "a*": -1, "b*": 5, "C*": 5}, "sunlight_absorbed_by_an_opaque_piece_percent": 47, "daylight_through_a_10_nm_film_percent": 51, "width_of_hyperbolic_range_eV": 0.0, "absorption_of_a_small_sphere_in_water_um2_per_um3": {"400 to 700 nm": 27, "700 to 1350 nm": 10}, "mean_interband_ε2_from_800_to_2500_nm": 26}, "ground_state": {"method": "r²SCAN", "program": "dft", "energy_above_hull_meV_per_atom": 25, "magnetic_order": "none"}, "notes_on_the_results": {"notes": ["The free electrons' plasma energy is 3.91 eV (4.4 across c and 2.6 along c). The plasmon is given for light polarised across c, where the crystal conducts best. That polarisation's ε₁ first rises through zero at 2.17 eV, but with an ε₂ of 7.5 that is too damped to count as a plasmon. The lowest zero that is sharp, or has little loss, is the plasmon at 16.33 eV.", "Up to 8 eV, the mean ε₂ of the transitions between bands has local peaks of 7.9 at 3.2 eV and 6.4 at 5.0 eV. For light polarised across c, the ε₂ of the transitions between bands is already over 1 at 0.3 eV, the lowest energy that is looked at, so no onset is given. A clear window, in which it stays under 1 just above the plasmon, is looked for only where the plasmon lies under 5 eV.", "At 633 nm, depending on the polarisation, it reflects 39% across c and 34% along c, a contrast of 5 points.", "Between 0.5 and 5 eV, a small sphere of it in water absorbs with its most prominent peak at 3.84 eV, where its cross-section for each volume is 42 μm² per μm³ and ε is −0.35 + 6.1i for the polarisation that absorbs most. The sphere's plasmon needs ε₁ near −3.5 and a small ε₂.", "From 0.40 eV to 1.03 eV, ε₁ is negative for one polarisation and positive for another, and that is the widest of several such stretches. But to count as hyperbolic it has to be larger in size than ε₂ in both, and no such range is 0.05 eV wide. Within that stretch it comes nearest at 0.84 eV, where ε is −24 + 32i across c and 20 + 39i along c."]}, "run_times": {"this_property": ["r²SCAN single point with independent-particle optics (6 atoms, 800 k-points, 400-point k-mesh for the optics, 73 bands, k·p interpolation between the k-points): 37 s on 4 vCPUs (AMD EPYC)."]}}